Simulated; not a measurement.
{"formula": "CaCuMg14O16", "space_group": "Pmmm", "property": "Bader charges", "method": {"name": "r²SCAN+U (U = 3 eV on Cu), with Bader's analysis of the density", "program": "our DFT code", "known_error": "In our tests on over 100 crystals, our DFT code's and VASP's mean charges of an element differed by 0.01 e in the median, and by about 0.3 e at most, in perchlorates, where our DFT code's match a calculation with all the electrons."}, "notes": ["Sites are numbered by element in the order of the structure's list, and are given only where an element's atoms differ by 0.05 e or more.", "A Bader charge is not an oxidation state: in a salt it's usually smaller, and in an alloy it also counts how the atoms share the space.", "Our own script averages the atoms' charges, and gives any maximum of the density on a bond between two like atoms of a non-metal or metalloid to those atoms.", "The remaining notes are on the crystal's structure and ground state.", "In our tests on ten oxides and oxychlorides of divalent Cu, the gap in r²SCAN with a U missed measured ones by 0.4 eV on average, and was from 1.0 too narrow to 0.4 too wide.", "r²SCAN+U can choose the wrong magnetic order, or give one to a crystal that really has none.", "With a U, an order of the d orbitals can distort a crystal far more than it really does."], "values": {"mean_charges_e": {"Ca": 1.47, "Cu": 1.16, "Mg": 1.74, "O": -1.69}, "charges_of_unlike_sites_e": {"O1": -1.64, "O2": -1.74, "O3": -1.74, "O4": -1.57, "O5": -1.7, "O6": -1.62, "O7": -1.7, "O8": -1.67, "O9": -1.75}, "mean_basin_volumes_Å3": {"Ca": 9.7, "Cu": 8.8, "Mg": 4.6, "O": 14.1}}, "structure": {"cell": {"a": 4.276, "b": 8.442, "c": 8.538}, "sites": [["Ca", "1a", 0, 0, 0], ["Cu", "1g", 0, 0.5, 0.5], ["Mg", "1c", 0, 0, 0.5], ["Mg", "1e", 0, 0.5, 0], ["Mg", "2o", 0.5, 0.256, 0], ["Mg", "2p", 0.5, 0.2542, 0.5], ["Mg", "2s", 0.5, 0, 0.2562], ["Mg", "2t", 0.5, 0.5, 0.2503], ["Mg", "4u", 0, 0.2558, 0.2521], ["O", "1b", 0.5, 0, 0], ["O", "1d", 0.5, 0, 0.5], ["O", "1f", 0.5, 0.5, 0], ["O", "1h", 0.5, 0.5, 0.5], ["O", "2m", 0, 0.2626, 0], ["O", "2n", 0, 0.2588, 0.5], ["O", "2q", 0, 0, 0.2653], ["O", "2r", 0, 0.5, 0.2434], ["O", "4v", 0.5, 0.2501, 0.251]], "relaxed_in": "r²SCAN+U (U = 3 eV on Cu)", "starting_structure": "a calculated one from the Alexandria database"}, "ground_state": {"method": "r²SCAN+U", "program": "our DFT code", "energy_above_hull_meV_per_atom": 50, "magnetic_order": "antiferromagnetic"}, "notes_on_the_results": {"notes": ["The remaining notes are on the crystal's structure and ground state.", "The crystal's relaxation began in space group P4/mmm with 32 atoms in the primitive cell, and didn't keep that symmetry.", "Another structure of this formula, one from the Materials Project in space group Pmmm too but with its atoms arranged differently, lies 6 meV per atom below the crystal."]}, "run_times": {"this_property": ["Our DFT code, r²SCAN+U single point with Bader charges (64 atoms, 54 k-points, spin-polarised): 43 s on 16 vCPUs (AMD EPYC)."]}}